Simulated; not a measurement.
{"formula": "Nb2VPd9", "space_group": "P4/mmm", "property": "electric field gradients and quadrupole couplings", "method": {"name": "r²SCAN", "program": "our DFT code", "known_error": "These runs use our DFT code's usual PAW data, as the ground state did."}, "notes": ["The gradients are for atoms at rest. Vzz is the tensor's principal value of largest size. A coupling is the size of eQVzz/h, for the isotope's tabulated quadrupole moment Q (Stone, IAEA, INDC(NDS)-0833, 2021). A site's number counts its element's sites in the structure's order.", "The gradients are those of the magnetic state, whose order, uneven filling of the orbitals or slight distortion can give a site a gradient or an asymmetry that the structure's symmetry forbids. Where it makes a site's atoms differ, the largest is given. An NQR line leaves out the hyperfine field of that order, which would split it.", "The remaining notes are on the crystal's structure and ground state.", "r²SCAN can give a metal moments that are too large, or that the real one lacks, and can choose the wrong order."], "caution": "Some of these results are doubtful; see the notes after them.", "structure": {"cell": {"a": 3.936, "c": 11.77}, "sites": [["Nb", "2g", 0, 0, 0.3266], ["V", "1a", 0, 0, 0], ["Pd", "1c", 0.5, 0.5, 0], ["Pd", "2e", 0, 0.5, 0.5], ["Pd", "2h", 0.5, 0.5, 0.3361], ["Pd", "4i", 0, 0.5, 0.1685]], "relaxed_in": "r²SCAN", "starting_structure": "a calculated one from the Alexandria database"}, "values": {"sites": {"Nb": {"Vzz_1e21_V_per_m2": 0.38, "asymmetry": 0.0, "Vzz_axis": "along c", "isotope": "93Nb", "quadrupole_coupling_size_MHz": 2.92, "highest_NQR_line_MHz": 0.486}, "V": {"Vzz_1e21_V_per_m2": 1.59, "asymmetry": 0.0, "isotope": "51V", "quadrupole_coupling_size_MHz": 2.0, "highest_NQR_line_MHz": 0.429}, "Pd1": {"Vzz_1e21_V_per_m2": -6.3, "asymmetry": 0.0, "isotope": "105Pd", "quadrupole_coupling_size_MHz": 101, "highest_NQR_line_MHz": 30.2}, "Pd2": {"Vzz_1e21_V_per_m2": -7.41, "asymmetry": 0.07, "isotope": "105Pd", "quadrupole_coupling_size_MHz": 118, "highest_NQR_line_MHz": 35.5}, "Pd3": {"Vzz_1e21_V_per_m2": -7.67, "asymmetry": 0.0, "isotope": "105Pd", "quadrupole_coupling_size_MHz": 122, "highest_NQR_line_MHz": 36.7}, "Pd4": {"Vzz_1e21_V_per_m2": -7.44, "asymmetry": 0.18, "isotope": "105Pd", "quadrupole_coupling_size_MHz": 119, "highest_NQR_line_MHz": 35.4}}}, "ground_state": {"method": "r²SCAN", "program": "our DFT code", "energy_above_hull_meV_per_atom": 41, "magnetic_order": "antiferromagnetic"}, "notes_on_the_results": {"notes": ["The gradient at Pd1, Pd2, Pd3 and Pd4 is what is left of large parts that cancel. In our repeats of gradients over 0.3 × 10²¹ V/m² that passed our other checks, our DFT code's and VASP's sizes differed by over a quarter at 3 of 36 sites of Pd.", "At V, Pd1, Pd2, Pd3 and Pd4, a coarser mesh of k-points may change the gradient by up to a quarter, or by 0.04 × 10²¹ V/m² where it is small."]}, "run_times": {"this_property": ["Our DFT code, r²SCAN single point with electric field gradients (24 atoms, 512 k-points, spin-polarised): 4.6 min on 16 vCPUs (Intel Xeon).", "Our DFT code, r²SCAN single point with electric field gradients on a coarser k-mesh as a check (24 atoms, 243 k-points, spin-polarised): 75 s on 16 vCPUs (Intel Xeon).", "Together these used 93 vCPU-minutes."]}}